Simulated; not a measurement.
{"formula": "Ni(VO)2(PO4)2", "space_group": "P2_1/c", "property": "surface energy and band edges", "of": {"face": "(0 0 1)", "termination": "O, with V at 1.46 Å, half a plane of Ni at 1.72 Å, 2 O at 2.29 Å, 2 O at 2.62 Å, O at 3.19 Å, 2 P at 3.31 Å and 2 O at 4.00 Å beneath it as cut"}, "method": {"name": "r²SCAN+U (U = 2.4 eV on Ni and 1 eV on V) on a slab", "program": "dft"}, "notes": ["The cut isn't flat, but goes round some atoms.", "The cut breaks 11.4 V–O (2.03 to 2.28 Å) and 9.5 Ni–O (2.03 to 2.07 Å) bonds per nm², for the two new faces together.", "In the slab, the orbitals that have a U started from the crystal's own filling. The free atoms were slightly shaken. The outer ions' other fillings weren't searched, and one may lie lower.", "The slab is bare and stoichiometric. A learned potential (PET-OMat) chose its cut and starting positions, from which r²SCAN+U relaxed it, with its middle held.", "The remaining notes are on the crystal's structure and ground state.", "In our tests on oxides, the gap in r²SCAN with a U missed measured ones by 0.5 eV on average, and was about as often too wide as too narrow.", "r²SCAN+U can choose the wrong magnetic order, or give one to a crystal that really has none."], "caution": "Some of these results are doubtful; see the notes after them.", "values": {"surface_energy_J_per_m2": null, "ionisation_energy_eV": null, "electron_affinity_eV": null}, "structure": {"cell": {"a": 7.278, "b": 7.261, "c": 7.362, "beta": 120.01}, "sites": [["Ni", "2a", 0, 0, 0], ["V", "4e", 0.2596, 0.2226, 0.4589], ["P", "4e", 0.252, 0.6244, 0.2502], ["O", "4e", 0.0552, 0.7478, 0.6469], ["O", "4e", 0.2247, 0.0018, 0.9056], ["O", "4e", 0.231, 0.1576, 0.2307], ["O", "4e", 0.2651, 0.5081, 0.0861], ["O", "4e", 0.4429, 0.7493, 0.8626]], "relaxed_in": "r²SCAN+U (U = 2.4 eV on Ni and 1 eV on V)", "starting_structure": "a calculated one from the Materials Project", "slab": {"atoms": 120, "thickness_A": 12.7, "surface_cell": {"a": 7.26, "b": 14.56, "gamma": 90.0}}}, "ground_state": {"method": "r²SCAN+U", "program": "dft", "energy_above_hull_meV_per_atom": 0, "magnetic_order": "antiferromagnetic"}, "notes_on_the_results": {"notes": ["The slab, or the cell that it's set against, may not have kept the crystal's state of spins and orbitals, since the slab has under a quarter of that cell's gap. So its figures are unreliable, and none is given as a value."], "on_the_method": {"known_error": "None applies, since it gives no value."}}, "run_times": {"this_property": ["The learned potential PET-OMat, first guess at the structure, which DFT may not use (60 atoms): 15 s on 4 vCPUs (AMD EPYC).", "The learned potential PET-OMat, screening and relaxations of candidate slabs, 8 runs: from 8 s (at most 96 atoms) to 26 min (at most 200 atoms, 9 faces) on 16 vCPUs (AMD EPYC), summing to 51 min.", "r²SCAN+U relaxation in a fixed cell, 10 runs (spin-polarised): from 91 s (60 atoms, 24 k-points, 6 steps) to 15 min (180 atoms, 6 k-points, cell with vacuum, 9 steps) on 16 vCPUs (AMD EPYC), summing to 84 min.", "r²SCAN+U single point, 11 runs (spin-polarised): from 27 s (60 atoms, 24 k-points) to 7.5 min (180 atoms, 6 k-points, cell with vacuum) on 16 vCPUs (AMD EPYC), summing to 32 min.", "r²SCAN+U single point, 4 runs (spin-polarised, cell with vacuum): from 50 s (120 atoms, 2 k-points) to 3.5 min (180 atoms, 6 k-points) on 16 vCPUs (AMD EPYC), summing to 6.0 min.", "r²SCAN+U single point with band energies, 3 runs (180 atoms, 6 k-points, bands at 17 k-points, spin-polarised, cell with vacuum): 12 to 14 min each on 16 vCPUs (AMD EPYC), summing to 40 min.", "HSE06 single point with band energies (60 atoms, 12 k-points, bands at 2 k-points, spin-polarised): 96 s on 32 vCPUs (AMD EPYC).", "r²SCAN+U single point with band energies (60 atoms, 12 k-points, bands at 1 k-point, spin-polarised): 23 s on 16 vCPUs (AMD EPYC).", "HSE06 single point, with its SCF unconverged, 3 runs (120 atoms, 2 k-points, spin-polarised, cell with vacuum): 17 to 21 min each on 32 vCPUs (AMD EPYC), summing to 57 min.", "HSE06 single point, 3 runs (120 atoms, 2 k-points, spin-polarised, cell with vacuum): 1.7 h each on 32 vCPUs (AMD EPYC), summing to 5.1 h.", "Together these used 251 vCPU-hours.", "These runs were for 4 cuts of its faces together."]}}